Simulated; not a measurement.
{"formula": "CuHg2BS4", "space_group": "I-4", "property": "point defect", "of": {"defect": "Cu vacancy"}, "method": {"name": "DD-RSH-CAM supercell at one k-point, with the atoms held where r²SCAN left them after a search in PBEsol, and corrected for its size", "program": "VASP 6.6.1, with our DFT code for the band gap and the permittivities, and pydefect 0.10.1 for the correction"}, "notes": ["Those differ slightly, which adds to the error of any difference between the runs, and can by itself fail a check.", "The remaining notes are on the crystal's structure and ground state.", "r²SCAN puts Cu's and Ag's filled d levels too high, so such a compound's gap is typically 0.6 to 1.1 eV too narrow, and can close."], "caution": "Some of these results are doubtful; see the notes after them.", "values": {"host_band_gap_eV": 1.5, "stable_charges": [0, -1], "transition_levels": [{"charges": "0/-1", "above_valence_band_eV": 0.61, "below_conduction_band_eV": 0.89}]}, "structure": {"cell": {"a": 5.493, "c": 10.195}, "sites": [["Cu", "2a", 0, 0, 0], ["Hg", "2b", 0, 0, 0.5], ["Hg", "2c", 0, 0.5, 0.25], ["B", "2d", 0, 0.5, 0.75], ["S", "8g", 0.1786, 0.2794, 0.8638]], "relaxed_in": "r²SCAN", "starting_structure": "a calculated one from the Alexandria database"}, "ground_state": {"method": "r²SCAN", "program": "our DFT code", "energy_above_hull_meV_per_atom": 34, "magnetic_order": "none"}, "notes_on_the_results": {"notes": ["Charges from +1 to −1 were calculated, in a supercell of 48 atoms whose images lie 10.1 Å apart. There, at one mean-value k-point, away from Γ, VASP relaxed seven defect structures with PBEsol, and then, with r²SCAN, the best at each charge that the defect held. A relaxation stops, often at its first step in the second functional, once it is predicted to gain under 4 meV more in the first or 8 meV in the second, and that gain is counted. One that runs out of steps may have up to 50 meV left. The size correction (after Kumagai and Oba) uses a static permittivity of 17.2 to 19.8 by axis, from our DFT code's perturbation theory with r²SCAN. That functional gives this crystal a direct gap of only 0.44 eV, so the permittivity is a rough one, from a coarse k-mesh that avoids the points of high symmetry.", "VASP then ran DD-RSH-CAM on three of the defect's structures and on the perfect cell, with the atoms held. Those are the states that were stable in r²SCAN or might become so, and the hybrid hasn't tested any other charge. The valence-band top is the perfect cell's highest level, moved by r²SCAN's step from its k-point to the true top, and the gap of 1.5 eV is DD-RSH-CAM's by our DFT code. These values leave out spin–orbit coupling, which hardly changes the ground state's gap. DD-RSH-CAM's share of exact exchange falls from 100% at short range to 10% at long range, which is the inverse of the crystal's electronic permittivity, and is half way between at 0.4 Å. In our tests DD-RSH-CAM gives Cu₂O its measured gap, but makes those of CuCl, CuBr and CuI 0.5 to 0.8 eV too wide.", "As the Fermi level rises through the gap, the defect's charge goes from 0 to −1. (0/−1) lies 0.61 eV above the valence-band top and 0.89 eV below the conduction-band bottom. No positive state was found to be stable in the gap.", "Counting from the valence-band top, the study from r²SCAN's energies, in HSE06's gap of 1.3 eV, has (0/−1) shallow, about 0.026 eV from the valence-band top by a hydrogen-like model.", "At a charge of −1, its 4 nearest S (at first 2.29 Å away) move about 0.05 Å inwards. At a charge of 0, with one unpaired electron and 86% of the atoms' spin on one Cu, its 4 nearest S (at first 2.29 Å away) move about 0.05 Å inwards."], "on_the_method": {"known_error": "This sort of defect wasn't checked systematically, but donors' levels deeper than 0.1 eV were 0.4 eV from measured ones on average, and anion vacancies' 0.2 eV."}}, "run_times": {"this_property": ["Our DFT code, r²SCAN DFPT permittivity and Born charges with their ground state (8 atoms, 245 k-points, further k-points of its own for the field's response): 92 s on 16 vCPUs (AMD EPYC).", "Our DFT code, RPA@r²SCAN dielectric matrix at one q-point with its ground state (8 atoms, 4 k-points, 642 empty bands, 150 eV screening cutoff): 8 s on 16 vCPUs (AMD EPYC).", "Our DFT code, DD-RSH-CAM single point (8 atoms, 5×5×5 k-mesh): 49 s on 16 vCPUs (AMD EPYC).", "Our DFT code, DD-RSH-CAM's screened stand-in single point with band energies (8 atoms, 5×5×5 k-mesh, bands at 2 k-points): 72 s on 16 vCPUs (AMD EPYC).", "Our DFT code, HSE06 single point with band energies (8 atoms, 5×5×5 k-mesh, bands at 2 k-points): 1.9 min on 16 vCPUs (Intel Xeon).", "Our DFT code, r²SCAN single point with band energies (8 atoms, 128 k-points, bands at 4 k-points): 4 s on 4 vCPUs (AMD EPYC 9R45).", "Our DFT code, r²SCAN DFPT permittivity and Born charges with their ground state (8 atoms, 4×4×4 k-mesh): 3.5 min on 4 vCPUs (AMD EPYC 9R14).", "Our DFT code, r²SCAN DFPT Γ-point phonons with their ground state (8 atoms, 4×4×4 k-mesh): 15 min on 4 vCPUs (AMD EPYC 9R45).", "pydefect, finite-size charge corrections, 8 runs: 2 to 3 s each on 4 vCPUs, summing to 17 s.", "Its runs, timed or not, include those on the perfect crystal, and the semilocal search for the defect's structures."]}}